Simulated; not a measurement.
{"series": "Ions by the loss of CO from RuFₙ(CO)2, in the gas", "what_changes": "the number of F ligands, n", "about": "These values are gathered from the members' own records, and the series may have further members that aren't given here. A pair of members is compared in the methods that have both. The methods disagree on it if two put it in opposite orders, each by more than any stated margin, and it's otherwise too close to tell if one is within that margin. Signs are counted likewise. A percentage is null where the mean size is within the margin. Agreement between methods doesn't show that they're right.", "quantities": [{"quantity": "the threshold at 0 K of dissociative ionisation, in eV", "methods_and_checks": ["A threshold is the least energy that an electron has to bring for the parts at rest, with no barrier or resonance calculated, and a negative one means that the step gives out energy. Single points in PySCF, in a triple-zeta basis with diffuse functions (quadruple zeta for CCSD(T)), on ωB97X-D3(BJ) structures, with a shared spin–orbit shift and, unless the value is vertical, zero-point energy. A member may never have been made. Each ion has the lowest form that any start reached. Other isomers weren't searched for, and may lie lower. The check that follows covers only the members that are marked as within it. On 16 measured thresholds of dissociative ionisation (of halomethanes, three hydrides and three carbonyls), ωB97M-V is off by a mean of 0.25 eV (2.1%), which passes the limit of 3% that was set beforehand, as do its trends."], "members": [{"member": "e⁻ + Ru(CO)2 → Ru(CO)⁺ + CO + 2 e⁻", "note": "ωB97M-V is 0.51 eV from CCSD(T) for this value, so the main value is unsure. CCSD(T) is unsure, since its triples move it by 0.88 eV for this value.", "ωB97M-V": 8.92, "PBE0-D3(BJ)": 9.44, "r²SCAN-D4": 9.86, "B2GP-PLYP-D3(BJ)": 9.77, "CCSD(T)": 9.43}, {"member": "e⁻ + RuF(CO)2 → RuF(CO)⁺ + CO + 2 e⁻", "note": "ωB97M-V is 0.42 eV from CCSD(T) for this value, so the main value is unsure. The quintet of RuF(CO)⁺ lies too close to its triplet to be sure of its spin.", "ωB97M-V": 10.63, "PBE0-D3(BJ)": 11.15, "r²SCAN-D4": 11.43, "B2GP-PLYP-D3(BJ)": 11.32, "CCSD(T)": 11.06}, {"member": "e⁻ + RuF2(CO)2 → RuF2(CO)⁺ + CO + 2 e⁻", "note": "The triplet of RuF2(CO)2 lies too close to its singlet to be sure of its spin.", "ωB97M-V": 10.39, "PBE0-D3(BJ)": 10.74, "r²SCAN-D4": 10.98, "B2GP-PLYP-D3(BJ)": 10.86, "CCSD(T)": 10.68}], "agreement": {"margin": 0.05, "all methods": {"on_each_member's_sign": {"agree": 3, "disagree": 0}, "on_each_pair's_order": {"agree": 3, "disagree": 0}}, "PBE0-D3(BJ) against ωB97M-V": {"on_each_member's_sign": {"agree": 3, "disagree": 0}, "on_each_pair's_order": {"agree": 3, "disagree": 0}, "mean_difference": 0.463, "mean_absolute_difference_as_percent_of_the_mean_size": 4.6, "mean_absolute_difference_in_changes_between_members_as_percent_of_their_mean_size": 9.9}, "r²SCAN-D4 against ωB97M-V": {"on_each_member's_sign": {"agree": 3, "disagree": 0}, "on_each_pair's_order": {"agree": 3, "disagree": 0}, "mean_difference": 0.777, "mean_absolute_difference_as_percent_of_the_mean_size": 7.8, "mean_absolute_difference_in_changes_between_members_as_percent_of_their_mean_size": 20.5}, "B2GP-PLYP-D3(BJ) against ωB97M-V": {"on_each_member's_sign": {"agree": 3, "disagree": 0}, "on_each_pair's_order": {"agree": 3, "disagree": 0}, "mean_difference": 0.67, "mean_absolute_difference_as_percent_of_the_mean_size": 6.7, "mean_absolute_difference_in_changes_between_members_as_percent_of_their_mean_size": 22.2}, "CCSD(T) against ωB97M-V": {"on_each_member's_sign": {"agree": 3, "disagree": 0}, "on_each_pair's_order": {"agree": 3, "disagree": 0}, "mean_difference": 0.41, "mean_absolute_difference_as_percent_of_the_mean_size": 4.1, "mean_absolute_difference_in_changes_between_members_as_percent_of_their_mean_size": 12.9}}}, {"quantity": "the threshold at 0 K of dissociative attachment, with the electron on what remains, in eV", "methods_and_checks": ["A threshold is the least energy that an electron has to bring for the parts at rest, with no barrier or resonance calculated, and a negative one means that the step gives out energy. Single points in PySCF, in a triple-zeta basis with diffuse functions (quadruple zeta for CCSD(T)), on ωB97X-D3(BJ) structures, with a shared spin–orbit shift and, unless the value is vertical, zero-point energy. A member may never have been made. Each ion has the lowest form that any start reached. Other isomers weren't searched for, and may lie lower. Thresholds of attachment aren't checked against measurements."], "members": [{"member": "e⁻ + Ru(CO)2 → Ru(CO)⁻ + CO", "note": "In the reference determinant of CCSD(T), Ru(CO)⁻ is a mixture of spins (⟨S²⟩ is 1.14, against 0.75 for a pure doublet), which makes CCSD(T) and B2GP-PLYP-D3(BJ) less sure.", "ωB97M-V": 0.61, "PBE0-D3(BJ)": 0.82, "r²SCAN-D4": 0.86, "B2GP-PLYP-D3(BJ)": 1.01, "CCSD(T)": 0.57}, {"member": "e⁻ + RuF(CO)2 → RuF(CO)⁻ + CO", "ωB97M-V": -0.12, "PBE0-D3(BJ)": 0.15, "r²SCAN-D4": 0.3, "B2GP-PLYP-D3(BJ)": -0.02, "CCSD(T)": -0.13}, {"member": "e⁻ + RuF2(CO)2 → RuF2(CO)⁻ + CO", "note": "The triplet of RuF2(CO)2 lies too close to its singlet to be sure of its spin.", "ωB97M-V": -1.6, "PBE0-D3(BJ)": -1.27, "r²SCAN-D4": -1.09, "B2GP-PLYP-D3(BJ)": -1.52, "CCSD(T)": -1.61}], "agreement": {"margin": 0.05, "all methods": {"on_each_member's_sign": {"agree": 2, "disagree": 1}, "on_each_pair's_order": {"agree": 3, "disagree": 0}}, "PBE0-D3(BJ) against ωB97M-V": {"on_each_member's_sign": {"agree": 2, "disagree": 1}, "on_each_pair's_order": {"agree": 3, "disagree": 0}, "mean_difference": 0.27, "mean_absolute_difference_as_percent_of_the_mean_size": 34.8, "mean_absolute_difference_in_changes_between_members_as_percent_of_their_mean_size": 5.4}, "r²SCAN-D4 against ωB97M-V": {"on_each_member's_sign": {"agree": 2, "disagree": 1}, "on_each_pair's_order": {"agree": 3, "disagree": 0}, "mean_difference": 0.393, "mean_absolute_difference_as_percent_of_the_mean_size": 50.6, "mean_absolute_difference_in_changes_between_members_as_percent_of_their_mean_size": 11.8}, "B2GP-PLYP-D3(BJ) against ωB97M-V": {"on_each_member's_sign": {"agree": 2, "disagree": 0, "too_close_to_tell": 1}, "on_each_pair's_order": {"agree": 3, "disagree": 0}, "mean_difference": 0.193, "mean_absolute_difference_as_percent_of_the_mean_size": 24.9, "mean_absolute_difference_in_changes_between_members_as_percent_of_their_mean_size": 14.5}, "CCSD(T) against ωB97M-V": {"on_each_member's_sign": {"agree": 3, "disagree": 0}, "on_each_pair's_order": {"agree": 3, "disagree": 0}, "mean_difference": -0.02, "mean_absolute_difference_as_percent_of_the_mean_size": 2.6, "mean_absolute_difference_in_changes_between_members_as_percent_of_their_mean_size": 1.4}}}]}